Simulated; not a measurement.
{"formula": "RbHSeO4", "space_group": "P1", "property": "effective masses", "method": {"name": "r²SCAN without spin–orbit coupling or phonons, as the bare bands' conductivity masses, averaged over each edge's carriers at 300 K", "program": "The DFT code and BoltzTraP2 26.3.1", "known_error": "We have no test on bands as narrow as its holes', whose masses depend strongly on the functional, and whose real carriers often hop as small polarons, while in our tests the electrons' masses of 12 semiconductors were 8% off HSE06's."}, "notes": ["A carrier's mass is the harmonic mean over directions.", "The distance to the next band is the least at one k-point, among the states within 0.1 eV of the edge.", "A density-of-states mass gives the effective density of states at 300 K, and can lie under the conductivity mass where a band isn't parabolic.", "Values are capped at 50 mₑ. A heavier mass is only rough, and the interpolation's noise can make it far too light.", "The remaining notes are on the crystal's structure and ground state.", "The gap in r²SCAN is typically 20 to 30% too narrow, by our tests."], "structure": {"cell": {"a": 4.617, "b": 7.559, "c": 10.604, "alpha": 69.17, "beta": 78, "gamma": 89.4}, "sites": [["Rb", "1a", 0, 0, 0], ["Rb", "1a", 0.1477, 0.3322, 0.3402], ["Rb", "1a", 0.5763, 0.761, 0.6707], ["H", "1a", 0.1231, 0.3748, 0.6787], ["H", "1a", 0.4371, 0.3845, 0.9862], ["H", "1a", 0.7098, 0.7003, 0.356], ["Se", "1a", 0.2726, 0.8432, 0.3348], ["Se", "1a", 0.5848, 0.2514, 0.6674], ["Se", "1a", 0.8719, 0.507, 0.0056], ["O", "1a", 0.038, 0.6936, 0.8786], ["O", "1a", 0.0446, 0.7368, 0.2797], ["O", "1a", 0.1022, 0.3446, 0.0611], ["O", "1a", 0.1042, 0.9061, 0.461], ["O", "1a", 0.288, 0.3599, 0.7325], ["O", "1a", 0.4807, 0.0121, 0.2083], ["O", "1a", 0.4957, 0.6669, 0.4095], ["O", "1a", 0.5061, 0.1931, 0.5445], ["O", "1a", 0.6279, 0.069, 0.7991], ["O", "1a", 0.6509, 0.4052, 0.9317], ["O", "1a", 0.6622, 0.5526, 0.1316], ["O", "1a", 0.8641, 0.4133, 0.6079]], "relaxed_in": "r²SCAN", "starting_structure": "a measured one from the Crystallography Open Database"}, "values": {"electron_mass_mₑ": 0.66, "electron_masses_by_direction_mₑ": {"along a": 0.61, "at 12° from the normal to the ab plane": 0.67, "at 10° from the normal to the ac plane": 0.69}, "electron_density_of_states_mass_mₑ": 0.64, "effective_density_of_conduction_states_at_300_K_per_cm3": 1.3e+19, "conduction_bottom_at": "Γ", "distance_to_the_next_conduction_band_eV": 0.89, "hole_mass_mₑ": "over 50", "hole_masses_by_direction_mₑ": {"at 24° from [110]": 37, "at 10° from [1−1−1]": "over 50", "at 8° from [1−11]": "over 50"}, "hole_density_of_states_mass_mₑ": 19, "effective_density_of_valence_states_at_300_K_per_cm3": 2e+21, "valence_top_at": "Γ", "distance_to_the_next_valence_band_eV": 0.02}, "ground_state": {"method": "r²SCAN", "program": "dft", "energy_above_hull_meV_per_atom": 0, "magnetic_order": "none"}, "notes_on_the_results": {"notes": ["Holes, whose edge lies at Γ: 37.2 mₑ at 24° from [110], 73 at 10° from [1−1−1] and 100 at 8° from [1−11], with a harmonic mean of 60. Their density-of-states mass, with all bands and valleys, is 18.6 mₑ. At the edge's own wavevector, the next band lies 0.10 eV lower. Among the states within 0.1 eV of the edge, that vertical distance falls to about 0.02 eV."]}, "run_times": {"this_property": ["r²SCAN single point with band energies, 5 runs (21 atoms, 30 k-points): from 22 s (bands at 91 k-points) to 43 s (bands at 320 k-points) on 16 vCPUs (AMD EPYC), summing to 2.4 min.", "BoltzTraP2, band interpolation and Boltzmann transport (21 atoms, 9 bands, 451 irreducible k-points): 14 s on 4 vCPUs (AMD EPYC).", "Together these used 39 vCPU-minutes."]}}